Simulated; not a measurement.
{"property": "formation energy and charge levels of a defect in a 2D semiconductor or insulator", "host": "monolayer HfSe₂ (1T)", "formula": "HfSe2", "defect": "an interstitial of Si inside the layer", "symbol": "Si_i", "series": ["Interstitials in monolayer HfSe₂, with what is put in changing", "Monolayers with Si as an interstitial, with the host changing"], "method": "Plane-wave PAW DFT in our DFT code, on a free-standing monolayer that repeats only in its plane, with no symmetry and no vibrations. r²SCAN+rVV10 made 99 rough relaxations in a cell of 36 sites at one k-point, from different sites, remade bonds, random moves and net spins, and from the lowest neutral shapes among 120 relaxations in a learned potential. The search had no starts from the learned potential PET-MAD. In 3,051 other cases its starts gave a neutral form over 0.1 eV (4% of a typical gap) below the other first starts' in 1.0%, and such a form of another defect in 2.4%. That test covered only neutral states. r²SCAN+rVV10 relaxed the lowest few at each charge in the main cell of 108 sites at Γ, and HSE06, which has no dispersion here, relaxed the lowest few of those, and each charge's shape at the next. r²SCAN+rVV10 also tried HSE06's lowest. rev-vdW-DF2 relaxed only r²SCAN+rVV10's lowest, or failing that HSE06's. Each of these three functionals has its own lattice, which is held. Forces were brought under 0.025 eV/Å. The charges from −2 to +2 were tried. The screened hybrid is a single point on HSE06's structure. It is r²SCAN with a share of exact exchange that follows the sheet's calculated screening, from 8% at short range to 100% at long range. Spin–orbit coupling is only in the values that name it, which are single points with any moment along the normal. Each listed charge's lowest state in the main cell was tested by our DFT code's search for lower electronic states. A charged cell is corrected to a lone defect by our own form of the dielectric-slab correction (after Komsa and others, Phys. Rev. X 4, 031044), with r²SCAN+rVV10's static polarisabilities and the far atoms' potentials. VASP 6.6.1 repeated r²SCAN+rVV10's structures as single points.", "lab_check_and_known_error": "This kind missed its lab check for levels, sites and ionisation energies, and passed it for the type of doping. The levels were measured by tunnelling in Mo and W dichalcogenides on substrates, while these sheets are free, and are themselves uncertain by 0.1 to 0.35 eV. With spin–orbit shifts added, HSE06's one-electron levels missed 21 measured depths by 0.30 eV on average (14% of the gap, against a mark of 10%), mostly by being shallower, and ordered 87% of clearly different pairs rightly. Its charge transition levels missed 12 by 0.29 eV (15%), the screened hybrid's by 0.27 (14%), and both ordered only 55% rightly. HSE06 had the measured type of doping in 24 of 26 cases, and the site, shape or spin in 10 of 14, some of them measured on thicker crystals, and two hosts' ionisation energies missed by 3% on average. Before doubtful measurements were set aside those were 25 of 29, 10 of 15 and, for three hosts, 6%. No formation energy was checked against a measurement. In r²SCAN+rVV10, and mostly in Mo and W dichalcogenides, a cell about twice as large moved formation energies and levels by 0.02 eV on average (under 1% of the mean energy or gap), though a shallow carrier's can move by 0.2. In that functional VASP repeated 49 formation energies to 0.02 eV on average (0.7% of their mean size), and 99 levels to under 0.01 eV (0.3% of the gap). In 59 cases from across this kind, a search with three times the starts found an HSE06 state that was over 0.1 eV lower (4% of a typical gap) at 10 of 195 charges, by up to 0.85 eV, though at none in a Mo or W dichalcogenide.", "definitions": "A defect counts as named while its guests stay near their sites and no other atom leaves its own by most of a bond. Other defects of the same atoms, such as swaps, weren't searched in full. Charge transition levels are thermodynamic, between the lowest shapes and spins found at each charge, and include the weakly screened energy of charging a sheet in vacuum. Of the band gaps, only the screened hybrid's and G₀W₀'s have that energy too, so a level just beyond another method's edge (a negative depth) can be inside a free sheet's gap. The screened hybrid's depths can be a few tenths of an eV too large, as its gap is mostly wider than G₀W₀'s and lacks spin–orbit coupling. A substrate or a dielectric would narrow the gap, and make donors and acceptors shallower. A carrier spreads over the cell if its mean weight on the outer half of the atoms is over 60% of that on all. A charge that is only such a carrier isn't counted, and a method that doesn't hold a charge has no value for its levels. A defect that is positive at mid-gap acts as a donor, and one that is negative as an acceptor, while a neutral one may still be a deep trap. There two charges are given where a level lies within 0.1 eV, and a neutral defect's spread carrier counts as given up. The screening length is 2π times the in-plane polarisability. One-electron levels are Kohn–Sham eigenvalues above that method's valence band, aligned by the far atoms with no charge correction. They're among the ten bands on either side of the last filled one, less those that spread over the cell. Without spin or spin–orbit coupling each holds two electrons. HSE06's solid reservoirs have r²SCAN+rVV10's cells, which are scaled to its own minimum unless they hold layers, chains or molecules. In a limit that is rich in one of the host's elements, the monolayer sets the other's, and no further compound is considered. A method in which the monolayer is unstable against its elements has no such limits. Heights count from the bent sheet, and nearest atoms are in Å from the defect's middle, with z along the normal. Moments are Hirshfeld's. A small v is a vacancy.", "notes": ["In HSE06 and r²SCAN+rVV10 neutral Si_i is metastable, since the same atoms are lower as another defect, which is described at the end. No barrier between them was calculated, and no other neutral value is of that form.", "At the charge -1, HSE06 didn't hold a further electron at the defect, though a run held it with the same atoms as another defect.", "At the charge -2 the atoms ended as another defect than HSE06's, or didn't settle, in r²SCAN+rVV10, rev-vdW-DF2, r²SCAN+rVV10 with spin–orbit coupling and r²SCAN+rVV10 in VASP, so those values are left out.", "In HSE06 and the screened hybrid the charge +1 is stable over less than 0.15 eV, which is within the method's error.", "In the screened hybrid the charge -2 is stable over less than 0.15 eV, which is within the method's error."], "host_values": {"lattice_constants_Å": {"HSE06": [3.771], "r²SCAN+rVV10": [3.755], "rev-vdW-DF2": [3.75]}, "bonds_in_HSE06_Å": {"Hf–Se": [2.68]}, "band_gap_eV": {"HSE06": 1.36, "screened hybrid": 2.06, "r²SCAN+rVV10": 0.95, "rev-vdW-DF2": 0.57, "r²SCAN+rVV10 with spin–orbit coupling": 0.78, "G₀W₀ from r²SCAN, on HSE06's structure": 2.03}, "valence_band_from_the_vacuum_eV": {"HSE06": -6.14, "screened hybrid": -6.49, "r²SCAN+rVV10": -5.9, "rev-vdW-DF2": -5.69, "r²SCAN+rVV10 with spin–orbit coupling": -5.71}, "static_screening_length_in_r²SCAN+rVV10_Å": 133.8, "formation_energy_eV_per_formula_unit": {"HSE06": -4.65, "r²SCAN+rVV10": -4.4, "rev-vdW-DF2": -3.82}}, "formation_energy_when_neutral_eV": {"caution": "Some of these results are doubtful; see the notes after them.", "from diamond-structure Si": {"HSE06": 3.39, "r²SCAN+rVV10": 3.44, "rev-vdW-DF2": 2.98, "r²SCAN+rVV10 in VASP": 3.46}, "notes_on_the_results": {"caution": ["The defect overlaps its images, so this value depends on the cell's size. In r²SCAN+rVV10 it moves by +0.18 eV from Γ to the zone's boundary. At the charge 0 the same atoms were 1.0 eV lower as another defect, in HSE06, which isn't counted."]}}, "energy_released_as_the_free_neutral_atom_joins_the_sheet_eV": {"HSE06": 1.19, "r²SCAN+rVV10": 1.37, "rev-vdW-DF2": 1.65}, "charge_with_the_Fermi_level_at_mid_gap": {"HSE06": "+2", "screened hybrid": "+2", "r²SCAN+rVV10": "+2 or +1", "rev-vdW-DF2": "+1"}, "charges_stable_within_the_gap": {"HSE06": [2, 1, 0], "screened hybrid": [2, 1, 0, -2]}, "charge_transition_levels": [{"transition": "(+2/+1)", "caution": "Some of these results are doubtful; see the notes after them.", "from_the_vacuum_eV": {"HSE06": -5.3, "screened hybrid": -5.3, "r²SCAN+rVV10": -5.44, "rev-vdW-DF2": -5.61, "r²SCAN+rVV10 with spin–orbit coupling": -5.42, "r²SCAN+rVV10 in VASP": -5.44}, "above_the_valence_band_eV": {"HSE06": 0.83, "screened hybrid": 1.19, "r²SCAN+rVV10": 0.46, "rev-vdW-DF2": 0.08, "r²SCAN+rVV10 with spin–orbit coupling": 0.29}, "below_the_conduction_band_eV": {"HSE06": 0.53, "screened hybrid": 0.87, "r²SCAN+rVV10": 0.49, "rev-vdW-DF2": 0.49, "r²SCAN+rVV10 with spin–orbit coupling": 0.49}, "notes_on_the_results": {"caution": ["A carrier spreads over the cell, so this is a shallow, band-like level whose depth is mostly set by the cell's size, above all in the screened hybrid. In r²SCAN+rVV10 it moves by +0.06 eV from Γ to the zone's boundary."]}}, {"transition": "(+1/0)", "caution": "Some of these results are doubtful; see the notes after them.", "from_the_vacuum_eV": {"HSE06": -5.24, "screened hybrid": -5.29, "r²SCAN+rVV10": -5.18, "rev-vdW-DF2": -5.25, "r²SCAN+rVV10 with spin–orbit coupling": -5.18, "r²SCAN+rVV10 in VASP": -5.18}, "above_the_valence_band_eV": {"HSE06": 0.9, "screened hybrid": 1.21, "r²SCAN+rVV10": 0.72, "rev-vdW-DF2": 0.45, "r²SCAN+rVV10 with spin–orbit coupling": 0.54}, "below_the_conduction_band_eV": {"HSE06": 0.47, "screened hybrid": 0.85, "r²SCAN+rVV10": 0.23, "rev-vdW-DF2": 0.12, "r²SCAN+rVV10 with spin–orbit coupling": 0.25}, "notes_on_the_results": {"caution": ["A carrier spreads over the cell at one of the two charges, so this value depends on the cell's size. In r²SCAN+rVV10 it moves by -0.01 eV from Γ to the zone's boundary. At the charge 0 the same atoms were 1.0 eV lower as another defect, in HSE06, which isn't counted."]}}, {"transition": "(0/-2)", "caution": "Some of these results are doubtful; see the notes after them.", "from_the_vacuum_eV": {"HSE06": -4.45, "screened hybrid": -4.47}, "above_the_valence_band_eV": {"HSE06": 1.69, "screened hybrid": 2.02}, "below_the_conduction_band_eV": {"HSE06": -0.33, "screened hybrid": 0.03}, "notes_on_the_results": {"caution": ["At the charge 0 the same atoms were 1.0 eV lower as another defect, in HSE06, which isn't counted. At the charge -2 the same atoms were 1.2 eV lower as another defect, in r²SCAN+rVV10, which isn't counted. In the screened hybrid the two carriers come together (negative U), as no stable state was found at the charge -1."]}}], "agreement_of_the_methods": "HSE06, r²SCAN+rVV10 and rev-vdW-DF2 agree on the sign of the formation energy from the elements, and span 0.46 eV, or 13% of the largest. HSE06, screened hybrid, r²SCAN+rVV10 and rev-vdW-DF2 disagree on its charge at mid-gap, though a level lies close to there. From the vacuum, the 4 functionals' (+2/+1) levels span 0.31 eV, or 23% of HSE06's gap. From the vacuum, the 4 functionals' (+1/0) levels span 0.11 eV, or 8% of HSE06's gap. From the vacuum, the 2 functionals' (0/-2) levels span 0.02 eV, or 1% of HSE06's gap.", "states": [{"charge": 2, "method": "HSE06", "net_spin_μB": 0, "structure": "One Hf lies 1.84 Å along the normal from a site of Hf, with 3 Se at 2.51 Å and 1 Si at 2.59 Å. From it, that site's other neighbours are 3 Se at 4.06 Å. One Si lies 0.75 Å along the normal from a site of Hf, with 3 Se at 2.31 Å and 1 Hf at 2.59 Å. The sheet bends by 0.2 Å across the cell.", "Bader_charges_e": ["Hf +1.90", "Si +1.35"], "one_electron_levels_in_the_gap_eV": {"HSE06": [], "r²SCAN+rVV10 with spin–orbit coupling": []}, "charge_correction_eV": 1.89, "nearest_atoms": ["Hf 0.00 0.00 -2.01", "Si 0.00 0.00 0.58", "Se 0.00 2.15 1.43", "Se 1.86 -1.07 1.44", "Se -1.86 -1.07 1.44", "Se 2.17 1.25 -1.95", "Se 0.00 -2.51 -1.93", "Se -2.17 1.25 -1.95", "Hf -1.93 3.37 -0.16", "Hf 1.93 3.37 -0.16", "Hf -3.88 -0.01 -0.14", "Hf 1.95 -3.35 -0.13", "Hf 3.88 -0.01 -0.14", "Hf -1.95 -3.35 -0.13"], "next_states_found": [{"higher_by_eV": {"HSE06": 0.07}, "net_spin_μB": 0, "structure": "One Hf lies 1.21 Å along the normal and 0.46 Å sideways from a site of Hf, with 1 Si at 2.50 Å, 4 Se at 2.53 (×2), 2.63 and 2.82 Å and 4 Hf at 3.67 (×2) and 4.12 (×2) Å. From it, that site's other neighbours are 2 Se at 4.03 Å. One Si lies 1.09 Å along the normal and 0.41 Å sideways from a site of Hf, with 3 Se at 2.26 (×2) and 2.43 Å and 1 Hf at 2.50 Å. The sheet bends by 0.3 Å across the cell."}]}, {"charge": 1, "method": "HSE06", "net_spin_μB": 1, "structure": "One Hf lies 1.80 Å along the normal from a site of Hf, with 3 Se at 2.51 Å and 1 Si at 2.59 Å. From it, that site's other neighbours are 3 Se at 4.04 Å. One Si lies 0.79 Å along the normal from a site of Hf, with 3 Se at 2.31 Å and 1 Hf at 2.59 Å. The sheet bends by 0.2 Å across the cell.", "Bader_charges_e": ["Hf +1.89", "Si +1.34"], "electrons_spread_over_the_cell": 1, "one_electron_levels_in_the_gap_eV": {"HSE06": [], "r²SCAN+rVV10 with spin–orbit coupling": []}, "charge_correction_eV": 0.53, "nearest_atoms": ["Hf 0.00 0.00 -1.94", "Si 0.00 0.00 0.65", "Se 0.00 2.16 1.47", "Se 1.88 -1.08 1.47", "Se -1.87 -1.08 1.48", "Se -2.18 1.25 -1.91", "Se 2.17 1.25 -1.93", "Se 0.00 -2.51 -1.92", "Hf 1.93 3.37 -0.13", "Hf -1.95 -3.35 -0.11", "Hf -3.88 -0.01 -0.11", "Hf -1.93 3.37 -0.12", "Hf 1.95 -3.35 -0.12", "Hf 3.88 -0.01 -0.13"], "next_states_found": [{"higher_by_eV": {"HSE06": 0.08}, "net_spin_μB": 1, "structure": "One Hf lies 1.20 Å along the normal and 0.45 Å sideways from a site of Hf, with 1 Si at 2.50 Å, 4 Se at 2.53 (×2), 2.62 and 2.83 Å and 4 Hf at 3.67 (×2) and 4.12 (×2) Å. From it, that site's other neighbours are 2 Se at 4.02 Å. One Si lies 1.11 Å along the normal and 0.41 Å sideways from a site of Hf, with 3 Se at 2.26 (×2) and 2.42 Å and 1 Hf at 2.50 Å. The sheet bends by 0.3 Å across the cell."}]}, {"charge": 0, "method": "HSE06", "net_spin_μB": 0, "structure": "One Si lies 1.12 Å from the sheet's middle plane, with 2 Se at 2.29 Å and 3 Hf at 2.56 and 2.79 (×2) Å. Of the host's atoms, these have drawn together: Hf–Hf from 3.77 to 3.39 Å. Of the host's atoms, these have drawn apart: Hf–Se from 2.68 to 3.97 Å and Hf–Se from 2.68 to 3.99 Å. The sheet bends by 0.3 Å across the cell.", "Bader_charges_e": ["Si +0.50"], "one_electron_levels_in_the_gap_eV": {"HSE06": ["0.22: filled, 40% on Se, 39% on Hf, 21% on Si"], "r²SCAN+rVV10 with spin–orbit coupling": ["0.04 (×2): filled"]}, "nearest_atoms": ["Si 0.00 0.00 -1.02", "Se 1.02 -1.83 -1.95", "Se -1.07 1.81 -1.94", "Hf 1.21 0.71 1.12", "Hf -0.92 -2.48 -0.13", "Hf -2.62 0.46 -0.13", "Se -1.01 -0.57 1.87", "Se 2.69 1.57 -0.98", "Se -2.95 -1.69 -1.70", "Hf 2.91 -2.76 -0.01"], "next_states_found": [{"higher_by_eV": {"HSE06": 0.23}, "net_spin_μB": 2, "structure": "One Hf lies 1.77 Å along the normal from a site of Hf, with 3 Se at 2.51 Å and 1 Si at 2.58 Å. From it, that site's other neighbours are 3 Se at 4.02 Å. One Si lies 0.81 Å along the normal from a site of Hf, with 3 Se at 2.31 Å and 1 Hf at 2.58 Å. The sheet bends by 0.2 Å across the cell."}]}, {"charge": -2, "method": "HSE06", "net_spin_μB": 0, "structure": "One Si lies 1.17 Å from the sheet's middle plane, in a hollow, with 2 Se at 2.28 and 2.34 Å and 3 Hf at 2.52, 2.73 and 2.88 Å. Of the host's atoms, these have drawn together: Hf–Hf from 3.77 to 3.37 Å. Of the host's atoms, these have drawn apart: Hf–Se from 2.68 to 4.04 Å and Hf–Se from 2.68 to 4.11 Å. The sheet bends by 0.3 Å across the cell.", "Bader_charges_e": ["Si +0.40"], "one_electron_levels_in_the_gap_eV": {"HSE06": ["0.43: filled, 44% on Hf, 37% on Se, 19% on Si", "1.05: filled, 59% on Hf, 34% on Se, 7% on Si"]}, "charge_correction_eV": 1.72, "nearest_atoms": ["Si 0.00 0.00 -1.04", "Se -1.15 1.63 -2.16", "Se 0.98 -1.92 -1.96", "Hf 0.98 0.59 1.21", "Hf -2.49 0.41 0.00", "Hf -0.87 -2.55 -0.03", "Se 2.66 1.43 -0.96", "Se -1.08 -0.84 2.03", "Se -2.87 -1.77 -1.59", "Hf -0.82 3.44 -0.07", "Hf 2.83 -2.79 -0.01"], "next_states_found": [{"higher_by_eV": {"HSE06": 0.38}, "net_spin_μB": 0, "structure": "One Si lies 1.23 Å from the sheet's middle plane, in line with a site of Se on the sheet's far side along the normal, with 4 Se at 2.43 and 2.61 (×3) Å and 3 Hf at 2.64 Å. The sheet bends by 0.3 Å across the cell."}]}], "lowest_neutral_shapes_of_the_search": [{"method": "r²SCAN+rVV10, roughly, in the small cell", "above_the_lowest_eV": 0.0, "net_spin_μB": 0, "structure": "One Si lies 1.15 Å from the sheet's middle plane, with 2 Se at 2.30 Å and 3 Hf at 2.55, 2.77 and 2.79 Å. Of the host's atoms, these have drawn together: Hf–Hf from 3.75 to 3.38 Å. Of the host's atoms, these have drawn apart: Hf–Se from 2.67 to 3.93 Å and Hf–Se from 2.67 to 3.96 Å. The sheet bends by 0.2 Å across the cell."}, {"method": "r²SCAN+rVV10, roughly, in the small cell", "above_the_lowest_eV": 0.48, "net_spin_μB": 0, "structure": "One Hf lies 1.70 Å along the normal from a site of Hf, with 3 Se at 2.50 Å and 1 Si at 2.57 Å. From it, that site's other neighbours are 3 Se at 3.98 (×2) and 4.00 Å. One Si lies 0.87 Å along the normal from a site of Hf, with 3 Se at 2.31 Å and 1 Hf at 2.57 Å."}], "the_same_neutral_atoms_as_another_defect": {"lower_by_eV": {"HSE06": 0.96, "r²SCAN+rVV10": 1.06}, "method": "HSE06", "net_spin_μB": 0, "structure": "One Si lies 1.19 Å beyond the sheet's outer plane of atoms, in line with a site of Hf along the normal, with 3 Se at 2.56 Å and 1 Hf at 2.72 Å."}, "run_times": ["r²SCAN+rVV10 single point in our DFT code (36 atoms): 17 s on 4 vCPUs (AMD EPYC).", "r²SCAN+rVV10 rough relaxations of the search, up to eight in turn, in our DFT code, 21 runs (37 atoms): 100 to 1,372 s each on 4 vCPUs (AMD EPYC 9755).", "relaxations with a learned potential, and not DFT (37 atoms): 4 s on one shared H100.", "r²SCAN+rVV10 single point in our DFT code, 6 runs (108 to 109 atoms): 53 to 315 s each on 16 vCPUs (AMD EPYC, AMD EPYC 9755).", "r²SCAN+rVV10 relaxation in our DFT code, 14 runs (109 atoms): 238 to 1,435 s each on 16 vCPUs (AMD EPYC 9755).", "HSE06 single point in our DFT code (108 atoms): 14 s on one H200.", "HSE06 relaxation in our DFT code, 12 runs (109 atoms): 15 to 80 s each on one H100.", "r²SCAN+rVV10 search for a lower electronic state in our DFT code, 8 runs (109 atoms): 674 to 1,575 s each on 16 vCPUs (AMD EPYC 9755).", "HSE06 search for a lower electronic state in our DFT code, 7 runs (109 atoms): 57 to 81 s each on one H100.", "screened hybrid single point in our DFT code (108 atoms): 35 s on one H200.", "screened hybrid single point with a search for a lower electronic state in our DFT code, 4 runs (109 atoms): 63 to 201 s each on one H100.", "rev-vdW-DF2 single point in our DFT code (108 atoms): 38 s on 16 vCPUs (AMD EPYC).", "rev-vdW-DF2 relaxation with a search for a lower electronic state in our DFT code, 4 runs (109 atoms): 150 to 518 s each on 16 vCPUs (AMD EPYC 9755).", "r²SCAN+rVV10 spin–orbit single point in our DFT code (108 atoms): 21 s on one H100.", "r²SCAN+rVV10 spin–orbit single point with a search for a lower electronic state in our DFT code, 4 runs (109 atoms): 27 to 53 s each on one H100."]}